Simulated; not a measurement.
{"formula": "Sc12RhIn3", "space_group": "P4/mmm", "property": "Bader charges", "method": {"name": "r²SCAN, with Bader's analysis of the density", "program": "our DFT code", "known_error": "In our tests on over 100 crystals, our DFT code's and VASP's mean charges of an element differed by 0.01 e in the median, and by about 0.3 e at most, in perchlorates, where our DFT code's match a calculation with all the electrons."}, "notes": ["Sites are numbered by element in the order of the structure's list, and are given only where an element's atoms differ by 0.05 e or more.", "A Bader charge is not an oxidation state: in a salt it's usually smaller, and in an alloy it also counts how the atoms share the space.", "Our own script averages the atoms' charges, and gives any maximum of the density on a bond between two like atoms of a non-metal or metalloid to those atoms.", "Electrons between the atoms, as in an electride, count as an atom's unless the density has a maximum there.", "The remaining notes are on the crystal's structure and ground state.", "r²SCAN can give a metal moments that are too large, or that the real one lacks, and can choose the wrong order."], "caution": "The crystal's structure or ground state is in some doubt; see the notes after the results.", "structure": {"cell": {"a": 4.569, "c": 17.143}, "sites": [["Sc", "1a", 0, 0, 0], ["Sc", "1b", 0, 0, 0.5], ["Sc", "2g", 0, 0, 0.2384], ["Sc", "4i", 0, 0.5, 0.1061], ["Sc", "4i", 0, 0.5, 0.3694], ["Rh", "1c", 0.5, 0.5, 0], ["In", "1d", 0.5, 0.5, 0.5], ["In", "2h", 0.5, 0.5, 0.2398]], "relaxed_in": "r²SCAN", "starting_structure": "a calculated one from the Alexandria database"}, "values": {"mean_charges_e": {"Sc": 0.91, "Rh": -3.16, "In": -2.38}, "charges_of_unlike_sites_e": {"Sc1": 0.03, "Sc2": 0.86, "Sc3": 1.0, "Sc4": 1.08, "Sc5": 0.92, "In1": -2.41, "In2": -2.36}, "mean_basin_volumes_Å3": {"Sc": 16.4, "Rh": 35.6, "In": 40.6}, "electrons_outside_the_atoms_per_formula_unit": 0.57}, "ground_state": {"method": "r²SCAN", "program": "our DFT code", "energy_above_hull_meV_per_atom": 80, "magnetic_order": "ferromagnetic", "kind_of_order_is_decided_in_this_method": false}, "notes_on_the_results": {"notes": ["The density has maxima away from the nuclei, whose 0.57 electrons per formula unit belong to no atom.", "The remaining notes are on the crystal's structure and ground state.", "The magnetic order is undecided, since the lowest states are too close to rank with confidence."]}, "run_times": {"this_property": ["Our DFT code, r²SCAN single point with Bader charges (16 atoms, 256 k-points, spin-polarised): 99 s on 16 vCPUs (Intel Xeon)."]}}